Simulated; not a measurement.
{"formula": "Ti3Mo3Sb2", "space_group": "R32", "property": "relaxed structure and formation energy", "method": {"name": "r²SCAN", "program": "dft", "known_error": "On compounds other than oxides and halides in our tests, it missed measured formation enthalpies by 0.06 eV per atom and volumes by 1.6% on average. Its competing phases and elements may have used any of our builds. Put on one zero, their energies agreed within 0.13 meV per atom in nine of ten, but about one magnetic run in fifty ended in another state."}, "notes": ["A learned potential took the relaxation's first steps, and DFT finished it. No distortion of lower symmetry was looked for, except any that an order of spins or orbitals brings, so the crystal may be unstable against one.", "The values with spin–orbit coupling rest on a further run, with no atom moved. All the others leave it out.", "The hull is built from a list of measured and predicted phases of these elements, in the same method. Most of those were relaxed by a learned potential and then loosely by DFT, which in a few left the potential's cell as it was.", "In our tests the cohesive energies of 22 transition metals missed by 0.4 eV per atom on average, and a compound carries its elements' errors in proportion.", "The states at the Fermi level are averaged over about 0.1 eV.", "The formation energy is relative to ω-Ti (lower in r²SCAN than its usual form), bcc Mo and rhombohedral Sb.", "Our list of phases has no other structure of this formula, so none was compared."], "structure": {"cell": {"a": 7.227, "c": 8.84}, "sites": [["Ti", "9d", 0.7428, 0, 0], ["Mo", "9e", 0.2463, 0, 0.5], ["Sb", "6c", 0, 0, 0.2418]], "relaxed_in": "r²SCAN", "before_relaxation": {"source": "a guess, made by putting other elements into another crystal's structure, and relaxing or resizing it with learned potentials", "space_group": "R32", "cell": {"a": 7.221, "c": 8.865}, "sites": [["Ti", "9d", 0.7426, 0, 0], ["Mo", "9e", 0.2458, 0, 0.5], ["Sb", "6c", 0, 0, 0.2431]]}}, "values": {"formation_energy_eV_per_atom": -0.358, "energy_above_hull_meV_per_atom": 7, "cohesive_energy_eV_per_atom": 4.86, "band_gap_eV": 0.0, "states_at_fermi_level_per_eV_per_atom": 0.48, "unenhanced_sommerfeld_coefficient_mJ_per_K2_per_mol_of_atoms": 1.13, "density_g_per_cm3": 8.41, "volume_Å3_per_atom": 16.66, "magnetic_order": "none", "formation_energy_with_spin_orbit_eV_per_atom": -0.355, "band_gap_with_spin_orbit_eV": 0.0, "states_at_fermi_level_with_spin_orbit_per_eV_per_atom": 0.48, "dimensions_of_bonding": 3, "is_polar": false, "nearest_neighbours_Å": {"Ti–Mo": 2.55, "Ti–Sb": 2.83}, "neighbours": {"Ti": "6 Mo (2 at 2.55, 2 at 3.08 and 2 at 3.17 Å), 4 Sb (2 at 2.83 and 2 at 2.84 Å) and 4 Ti (2 at 3.10 and 2 at 3.22 Å)", "Mo": "6 Ti (2 at 2.55, 2 at 3.08 and 2 at 3.17 Å), 4 Sb (2 at 2.86 and 2 at 2.89 Å) and 4 Mo (2 at 3.08 and 2 at 3.14 Å)", "Sb": "6 Ti (3 at 2.83 and 3 at 2.84 Å) and 6 Mo (3 at 2.86 and 3 at 2.89 Å) [icosahedron]"}, "lowest_mixture_of_other_formulas": [{"formula": "TiMo4", "space_group": "R-3m", "share_of_atoms": 0.469, "formation_energy_eV_per_atom": -0.137, "structure_is_from": "OQMD"}, {"formula": "TiSb", "space_group": "P6_3/mmc", "share_of_atoms": 0.354, "formation_energy_eV_per_atom": -0.567, "structure_is_from": "the Materials Project"}, {"formula": "Ti10Sb7", "space_group": "P-31m", "share_of_atoms": 0.177, "formation_energy_eV_per_atom": -0.566, "structure_is_by_analogy": true}], "energy_above_that_mixture_meV_per_atom": 7}, "notes_on_the_results": {"notes": ["The relaxed crystal is itself among the listed phases, one built by analogy with a form of Ti₃Nb₃Sb₂.", "No lower state came from starting with parallel or opposed spins."]}, "run_times": {"relaxation_and_ground_state": ["The learned potential PET-MAD, first guess at the structure, which DFT may not use (8 atoms): 14 s on 4 vCPUs (AMD EPYC).", "r²SCAN single point, 8 runs: from 8 s to 35 s (both of those: 8 atoms, 256 k-points, spin-polarised, light settings) on 4 vCPUs (AMD EPYC), summing to 2.4 min.", "r²SCAN single point, 3 runs (16 atoms, 128 k-points, spin-polarised, light settings): 20 to 23 s each on 16 vCPUs (AMD EPYC), summing to 64 s.", "r²SCAN relaxation (8 atoms, 250 k-points, 5 steps): 17 s on 4 vCPUs (AMD EPYC).", "r²SCAN single point with band energies (8 atoms, 500 k-points, bands at 182 k-points): 13 s on 16 vCPUs (AMD EPYC).", "r²SCAN single point with density of states (8 atoms, 128 k-points, 1,024-point k-mesh for the density of states): 17 s on 4 vCPUs (AMD EPYC).", "r²SCAN+SOC single point with density of states (8 atoms, 128 k-points, 1,024-point k-mesh for the density of states): 21 s on 16 vCPUs (AMD EPYC).", "Together these used 39 vCPU-minutes."]}}